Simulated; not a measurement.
{"material": "Tm on ZnO(0001)", "family": "contacts to zinc oxide and gallium oxide", "design": {"semiconductor": "ZnO", "face": "(0001)", "contact": "Tm"}, "method": "Our DFT code. The contact is strained by up to 7% to fit the semiconductor's face, in up to eight orientations. For each, the learned potential PET-MAD searches where the two crystals end and how their outer atoms lie. Cells are ranked by its interface energy plus its energy for straining 1 nm of the contact. The lowest four, of those within 0.4 J/m² of the lowest, are relaxed in r²SCAN with PAW at 480 eV. Each alternates semiconductor and contact, with no vacuum and two interfaces, which are searched separately. Unless the face is polar, its barrier is the mean of the two. The electrostatic potential in the semiconductor's middle places the bulk's HSE06 band edges against r²SCAN's Fermi level, and the result is the mean over the cells. A cell's k-mesh is shifted to leave out the zone's centre and its other high-symmetry points, so that r²SCAN's narrow gap holds the Fermi level back less. VASP supplied the edges' small steps from the k-mesh to the true extrema, and the valence edge's rise by spin–orbit coupling.", "check_against_measurements": {"summary": "This method failed its comparison with measurements on such contacts. Against published electron barriers of 28 contacts on ZnO and β-Ga₂O₃, it was 0.57 eV off (root mean square), and 0.28 eV too low on average. The difference between two contacts was 0.75 eV off, which is worse than the 0.25 eV of predicting none, as it makes barriers vary with the metal far more than measured ones do. Compounds and interface energies are unchecked. That comparison came before the search was made to favour stoichiometric faces, and a rerun of most of its cases was still worse than predicting none. The calculated gaps of ZnO and β-Ga₂O₃ are only 2.50 and 4.19 eV, against a measured 3.35 (as quoted in Allen's thesis, University of Canterbury, 2008) and 4.88 (as quoted by Mock et al., Physical Review B 96, 245205, 2017), so hole barriers are probably too low. So these values are this method's, and aren't known to be a real contact's.", "properties": {}}, "known_limit": "Where our DFT code holds a lanthanide's 4f shell in the core, it uses pslibrary's PAW files with an added f projector. That projector was set by agreement with VASP, so a repeat in VASP isn't wholly independent.", "no_result": "1 of its 1 cells gave no result, as their electrons didn't reach self-consistency, their distances or energies were impossible, or their runs were lost.", "run_times": ["structure search with the learned potential PET-MAD (97 atoms): 342 s on 16 vCPUs (AMD EPYC).", "r²SCAN relaxation in our DFT code (97 atoms): 114 s on 16 vCPUs (AMD EPYC).", "r²SCAN single point in our DFT code (97 atoms): 480 s on 16 vCPUs (AMD EPYC)."]}